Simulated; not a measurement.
{"series": "the reactions of one O vacancy (at O226, a vacancy of O) in a stack of HfO₂ on Si(001), by the reagent", "what_changes": "the reagent", "about": "These values are gathered from the members' own records, and the series may have further members that aren't given here. A pair of members is compared in the methods that have both. The methods disagree on it if two put it in opposite orders, each by more than any stated margin, and it's otherwise too close to tell if one is within that margin. Signs are counted likewise. A percentage is null where the mean size is within the margin. Agreement between methods doesn't show that they're right.", "quantities": [{"quantity": "the barrier from the start, in eV", "methods_and_checks": [{"for": ["H that leaves", "a proton that strips its H"], "about": "Plane-wave PAW DFT, with waves that fade out about a cutoff of 510 eV and end at 561, the one k-point (¼, ¼, ¼) and 0.01 eV of Gaussian smearing. A learned potential proposed each route, and r²SCAN and HSE06 each relaxed its ends and its elastic band, unless a member's note says otherwise. The other hybrids are single points on HSE06's path, and the other functionals on r²SCAN's. Each member has its own lowest route, so the partner atoms can differ, as well as what the series changes. A route has a start and an end. Each is this route's own local minimum, with the reactants or the products side by side, and their lowest form can lie well under it. Against 10 measured activation energies of H₂'s reaction with dangling bonds and of the H's loss, with zero-point terms, HSE06 was 0.35 eV off on average (16% of their size). That missed our marks, but beat predicting no change between like cases. The others' mean misses were: HISS 0.36 eV (17%), r²SCAN 0.39 eV (18%). At the Si and Ge of a channel, its barriers counted from H₂ in the gas were on average 0.33 eV too low (21%), and its energies to free an H atom 0.48 eV too high (18%). Some of the measured barriers count from H₂ dissolved in the oxide, which could move that first error by 0.1 eV (6%) either way. Those are all in Si, SiGe, SiC or SiO₂, and no other material's, passivant's or step's energy was checked."}, {"for": ["H₂"], "about": "Plane-wave PAW DFT, with waves that fade out about a cutoff of 510 eV and end at 561, the one k-point (¼, ¼, ¼) and 0.01 eV of Gaussian smearing. A learned potential proposed each route, and r²SCAN and HSE06 each relaxed its ends and its elastic band, unless a member's note says otherwise. The other hybrids are single points on HSE06's path, and the other functionals on r²SCAN's. Each member has its own lowest route, so the partner atoms can differ, as well as what the series changes. A route has a start and an end. Each is this route's own local minimum, with the reactants or the products side by side, and their lowest form can lie well under it. A site alone was relaxed once from the clean stack's structure, with no search for lower forms. Against 10 measured activation energies of H₂'s reaction with dangling bonds and of the H's loss, with zero-point terms, HSE06 was 0.35 eV off on average (16% of their size). That missed our marks, but beat predicting no change between like cases. The others' mean misses were: HISS 0.36 eV (17%), r²SCAN 0.39 eV (18%). At the Si and Ge of a channel, its barriers counted from H₂ in the gas were on average 0.33 eV too low (21%), and its energies to free an H atom 0.48 eV too high (18%). Some of the measured barriers count from H₂ dissolved in the oxide, which could move that first error by 0.1 eV (6%) either way. Those are all in Si, SiGe, SiC or SiO₂, and no other material's, passivant's or step's energy was checked."}], "members": [{"member": "H that leaves", "note": "The step is H in the O vacancy → the vacancy + H on a nearby anion, in a cell of charge +1. The two paths differ in whether Hf166–O177 changes, so some of the functionals' spread may come from that.", "HSE06": 2.67, "HISS": 2.86, "r²SCAN": 2.71}, {"member": "H₂", "note": "The step is the O vacancy + H₂ → 2 H on its cations. In HSE06 and r²SCAN the start reacted as it relaxed, so it was relaxed again with Hf224–H238, Hf166–H239 and Hf138–H238 held apart, at about a learned potential's distance. It is no minimum, and energies that count from it depend on that distance. In HSE06 and r²SCAN the start's H₂ is stretched, so it is bound to the site and not free. In HSE06 and r²SCAN the program warned that the band's barrier is doubtful. In HSE06 and r²SCAN no point of the path is higher than its start, which stands for the top.", "HSE06": 0.0, "HISS": 0.0, "r²SCAN": 0.0, "r²SCAN+rVV10": 0.0, "RPBE": 0.0}, {"member": "a proton that strips its H", "note": "The step is H in the O vacancy + H on a nearby anion → the vacancy + H₂, in a cell of charge +2. In HSE06 O177 has left its own site at the end, and lies 0.2 Å from the vacancy's. So the vacancy has moved, and the energies that use the end include that move. The two paths differ in whether Hf224–H238 and O128–Hf217 change, so some of the functionals' spread may come from that."}]}, {"quantity": "the reverse barrier, in eV", "methods_and_checks": [{"for": ["H that leaves", "a proton that strips its H"], "about": "Plane-wave PAW DFT, with waves that fade out about a cutoff of 510 eV and end at 561, the one k-point (¼, ¼, ¼) and 0.01 eV of Gaussian smearing. A learned potential proposed each route, and r²SCAN and HSE06 each relaxed its ends and its elastic band, unless a member's note says otherwise. The other hybrids are single points on HSE06's path, and the other functionals on r²SCAN's. Each member has its own lowest route, so the partner atoms can differ, as well as what the series changes. A route has a start and an end. Each is this route's own local minimum, with the reactants or the products side by side, and their lowest form can lie well under it. Against 10 measured activation energies of H₂'s reaction with dangling bonds and of the H's loss, with zero-point terms, HSE06 was 0.35 eV off on average (16% of their size). That missed our marks, but beat predicting no change between like cases. The others' mean misses were: HISS 0.36 eV (17%), r²SCAN 0.39 eV (18%). At the Si and Ge of a channel, its barriers counted from H₂ in the gas were on average 0.33 eV too low (21%), and its energies to free an H atom 0.48 eV too high (18%). Some of the measured barriers count from H₂ dissolved in the oxide, which could move that first error by 0.1 eV (6%) either way. Those are all in Si, SiGe, SiC or SiO₂, and no other material's, passivant's or step's energy was checked."}, {"for": ["H₂"], "about": "Plane-wave PAW DFT, with waves that fade out about a cutoff of 510 eV and end at 561, the one k-point (¼, ¼, ¼) and 0.01 eV of Gaussian smearing. A learned potential proposed each route, and r²SCAN and HSE06 each relaxed its ends and its elastic band, unless a member's note says otherwise. The other hybrids are single points on HSE06's path, and the other functionals on r²SCAN's. Each member has its own lowest route, so the partner atoms can differ, as well as what the series changes. A route has a start and an end. Each is this route's own local minimum, with the reactants or the products side by side, and their lowest form can lie well under it. A site alone was relaxed once from the clean stack's structure, with no search for lower forms. Against 10 measured activation energies of H₂'s reaction with dangling bonds and of the H's loss, with zero-point terms, HSE06 was 0.35 eV off on average (16% of their size). That missed our marks, but beat predicting no change between like cases. The others' mean misses were: HISS 0.36 eV (17%), r²SCAN 0.39 eV (18%). At the Si and Ge of a channel, its barriers counted from H₂ in the gas were on average 0.33 eV too low (21%), and its energies to free an H atom 0.48 eV too high (18%). Some of the measured barriers count from H₂ dissolved in the oxide, which could move that first error by 0.1 eV (6%) either way. Those are all in Si, SiGe, SiC or SiO₂, and no other material's, passivant's or step's energy was checked."}], "members": [{"member": "H that leaves", "note": "The step is H in the O vacancy → the vacancy + H on a nearby anion, in a cell of charge +1. The two paths differ in whether Hf166–O177 changes, so some of the functionals' spread may come from that.", "HISS": 1.05, "r²SCAN": 0.79}, {"member": "H₂", "note": "The step is the O vacancy + H₂ → 2 H on its cations. In HSE06 and r²SCAN the start reacted as it relaxed, so it was relaxed again with Hf224–H238, Hf166–H239 and Hf138–H238 held apart, at about a learned potential's distance. It is no minimum, and energies that count from it depend on that distance. In HSE06 and r²SCAN the start's H₂ is stretched, so it is bound to the site and not free. In HSE06 and r²SCAN the program warned that the band's barrier is doubtful. In HSE06 and r²SCAN no point of the path is higher than its start, which stands for the top.", "HSE06": 2.06, "HISS": 2.21, "r²SCAN": 2.09, "r²SCAN+rVV10": 2.07, "RPBE": 1.94}, {"member": "a proton that strips its H", "note": "The step is H in the O vacancy + H on a nearby anion → the vacancy + H₂, in a cell of charge +2. In HSE06 O177 has left its own site at the end, and lies 0.2 Å from the vacancy's. So the vacancy has moved, and the energies that use the end include that move. The two paths differ in whether Hf224–H238 and O128–Hf217 change, so some of the functionals' spread may come from that.", "HSE06": 1.62, "HISS": 1.71, "r²SCAN": 1.63}]}, {"quantity": "the reaction energy, in eV", "methods_and_checks": [{"for": ["H that leaves", "a proton that strips its H"], "about": "Plane-wave PAW DFT, with waves that fade out about a cutoff of 510 eV and end at 561, the one k-point (¼, ¼, ¼) and 0.01 eV of Gaussian smearing. A learned potential proposed each route, and r²SCAN and HSE06 each relaxed its ends and its elastic band, unless a member's note says otherwise. The other hybrids are single points on HSE06's path, and the other functionals on r²SCAN's. Each member has its own lowest route, so the partner atoms can differ, as well as what the series changes. A route has a start and an end. Each is this route's own local minimum, with the reactants or the products side by side, and their lowest form can lie well under it. Against 10 measured activation energies of H₂'s reaction with dangling bonds and of the H's loss, with zero-point terms, HSE06 was 0.35 eV off on average (16% of their size). That missed our marks, but beat predicting no change between like cases. The others' mean misses were: HISS 0.36 eV (17%), r²SCAN 0.39 eV (18%). At the Si and Ge of a channel, its barriers counted from H₂ in the gas were on average 0.33 eV too low (21%), and its energies to free an H atom 0.48 eV too high (18%). Some of the measured barriers count from H₂ dissolved in the oxide, which could move that first error by 0.1 eV (6%) either way. Those are all in Si, SiGe, SiC or SiO₂, and no other material's, passivant's or step's energy was checked."}, {"for": ["H₂"], "about": "Plane-wave PAW DFT, with waves that fade out about a cutoff of 510 eV and end at 561, the one k-point (¼, ¼, ¼) and 0.01 eV of Gaussian smearing. A learned potential proposed each route, and r²SCAN and HSE06 each relaxed its ends and its elastic band, unless a member's note says otherwise. The other hybrids are single points on HSE06's path, and the other functionals on r²SCAN's. Each member has its own lowest route, so the partner atoms can differ, as well as what the series changes. A route has a start and an end. Each is this route's own local minimum, with the reactants or the products side by side, and their lowest form can lie well under it. A site alone was relaxed once from the clean stack's structure, with no search for lower forms. Against 10 measured activation energies of H₂'s reaction with dangling bonds and of the H's loss, with zero-point terms, HSE06 was 0.35 eV off on average (16% of their size). That missed our marks, but beat predicting no change between like cases. The others' mean misses were: HISS 0.36 eV (17%), r²SCAN 0.39 eV (18%). At the Si and Ge of a channel, its barriers counted from H₂ in the gas were on average 0.33 eV too low (21%), and its energies to free an H atom 0.48 eV too high (18%). Some of the measured barriers count from H₂ dissolved in the oxide, which could move that first error by 0.1 eV (6%) either way. Those are all in Si, SiGe, SiC or SiO₂, and no other material's, passivant's or step's energy was checked."}], "members": [{"member": "H that leaves", "note": "The step is H in the O vacancy → the vacancy + H on a nearby anion, in a cell of charge +1. The two paths differ in whether Hf166–O177 changes, so some of the functionals' spread may come from that.", "HSE06": 1.75, "HISS": 1.81, "r²SCAN": 1.91}, {"member": "H₂", "note": "The step is the O vacancy + H₂ → 2 H on its cations. In HSE06 and r²SCAN the start reacted as it relaxed, so it was relaxed again with Hf224–H238, Hf166–H239 and Hf138–H238 held apart, at about a learned potential's distance. It is no minimum, and energies that count from it depend on that distance. In HSE06 and r²SCAN the start's H₂ is stretched, so it is bound to the site and not free. In HSE06 and r²SCAN the program warned that the band's barrier is doubtful. In HSE06 and r²SCAN no point of the path is higher than its start, which stands for the top.", "HSE06": -2.06, "HISS": -2.21, "r²SCAN": -2.09, "r²SCAN+rVV10": -2.07, "RPBE": -1.94}, {"member": "a proton that strips its H", "note": "The step is H in the O vacancy + H on a nearby anion → the vacancy + H₂, in a cell of charge +2. In HSE06 O177 has left its own site at the end, and lies 0.2 Å from the vacancy's. So the vacancy has moved, and the energies that use the end include that move. The two paths differ in whether Hf224–H238 and O128–Hf217 change, so some of the functionals' spread may come from that."}]}]}